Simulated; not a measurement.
{"formula": "Ca5GeBr12", "space_group": "C2/m", "property": "spin–orbit splittings at the band edges", "method": {"name": "r²SCAN with spin–orbit coupling", "program": "dft", "known_error": "In our tests on 11 semiconductors with no atom heavier than tellurium, r²SCAN's split-off energies were typically 5% under the measured ones (in Carrier and Wei, arXiv:cond-mat/0403409), while its gaps are usually too narrow, and its spin splittings have had only one test against measurement (Sakano et al., arXiv:1205.3005)."}, "notes": ["The bands, and so the gap, were made self-consistent with spin–orbit coupling, with no atom moved.", "The crystal has an inversion, which with time reversal keeps every level twofold, so no band's spins are split.", "Coordinates of k are in the reciprocal axes of the conventional cell.", "The remaining notes are on the crystal's structure and ground state.", "The gap of a halide in r²SCAN+rVV10 is typically 25 to 35% too narrow, by our tests."], "values": {"r²SCAN_gap_without_the_coupling_eV": 3.96, "r²SCAN_gap_with_the_coupling_eV": 3.93, "valence_top_at": "near k = (0.11, 0.17, −0.5)", "conduction_bottom_at": "zone-boundary point k = (0, 0, 0.5)", "valence_spin_splitting_meV": 0, "valence_spin_splitting_coefficient_α_eV_Å": 0, "conduction_spin_splitting_meV": 0, "conduction_spin_splitting_coefficient_α_eV_Å": 0}, "structure": {"cell": {"a": 7.259, "b": 12.573, "c": 12.726, "beta": 100.96}, "sites": [["Ca", "2a", 0, 0, 0], ["Ca", "4g", 0, 0.3334, 0], ["Ca", "4h", 0, 0.1667, 0.5], ["Ge", "2d", 0, 0.5, 0.5], ["Br", "4i", 0.2156, 0, 0.6239], ["Br", "4i", 0.375, 0, 0.1256], ["Br", "8j", 0.2041, 0.3372, 0.6239], ["Br", "8j", 0.1245, 0.1668, 0.8737]], "relaxed_in": "r²SCAN+rVV10", "starting_structure": "a calculated one from the Alexandria database"}, "ground_state": {"method": "r²SCAN+rVV10", "program": "dft", "energy_above_hull_meV_per_atom": 3, "magnetic_order": "none"}, "notes_on_the_results": {"notes": ["Without the coupling, neither edge is a threefold level that lies clear of the other bands, so no split-off energy is given."]}, "run_times": {"this_property": ["r²SCAN single point (18 atoms, 24 k-points): 12 s on 4 vCPUs (Intel Xeon).", "r²SCAN single point (18 atoms, 75 k-points): 6 s on 16 vCPUs (AMD EPYC).", "r²SCAN single point with band energies, 3 runs (18 atoms, 24 k-points): from 17 s (bands at 34 k-points) to 20 s (bands at 56 k-points) on 16 vCPUs (Intel Xeon), summing to 55 s.", "r²SCAN+SOC single point with band energies (18 atoms, 24 k-points, with a search for the band edges over many further k-points): 72 s on 16 vCPUs (Intel Xeon).", "Together these used 36 vCPU-minutes."]}}